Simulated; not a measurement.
{"formula": "KTaO3", "space_group": "Pm-3m", "property": "sound speeds, the Debye temperature, and rough estimates of the thermal conductivity", "method": {"name": "Christoffel's equation for sound, starting from the crystal as relaxed in BLYP", "program": "dft", "run_in": "BLYP", "by_quantity": ["Debye temperature, longitudinal speed of sound, transverse speed of sound: BLYP, from the elastic constants"], "in_general": "The elastic constants, from strained cells in the ground state's own method, give the speeds and the Debye temperature. Cahill's model gives the conductivity of a glass, and Slack's formula a rough one for the crystal, with no scattering calculated and the anharmonicity guessed from Poisson's ratio. In our test on 51 measured crystals, with r²SCAN's elastic constants, Slack's was typically off by a factor of 2.6, either way. The ground state's own program gives the stresses. Our own scripts fit the elastic constants to them, and apply the published formulas."}, "values": {"longitudinal_sound_speed_of_a_polycrystal_in_km/s": 7.09, "shear_sound_speed_of_a_polycrystal_in_km/s": 4.2, "Debye_mean_of_the_sound_speeds_in_km/s": 4.63, "highest_sound_speed_in_any_direction_in_km/s": 7.62, "lowest_sound_speed_in_any_direction_in_km/s": 3.81, "acoustic_impedance_of_a_polycrystal_in_MRayl": 47.3, "Debye_temperature_from_the_elastic_constants_in_K": 581, "least_lattice_thermal_conductivity_at_300_K_by_Cahill's_model_in_W/(m_K)": 1.24, "lattice_thermal_conductivity_at_300_K_by_Slack's_formula_in_W/(m_K)": 46.6}, "structure": {"cell": {"a": 4.057}, "sites": [["K", "1a", 0, 0, 0], ["Ta", "1b", 0.5, 0.5, 0.5], ["O", "3c", 0, 0.5, 0.5]], "relaxed_in": "BLYP", "starting_structure": "a measured one from the Crystallography Open Database"}, "notes_on_the_results": {"notes": ["Sound, from the elastic constants by the DFT code's BLYP: in a polycrystal 7.09 km/s lengthwise and 4.20 in shear, from a bulk modulus of 178 GPa, a shear modulus of 118 GPa and a density of 6.67 g/cm³. Its acoustic impedance is 47.3 MRayl.", "The three waves' speeds in km/s are 7.62, 3.81 and 3.81 along a. Over all directions they range from 3.81 to 7.62.", "Debye temperature: 581 K, from a mean speed of 4.63 km/s, which is over the single crystal's directions and weights the slowest waves most.", "Cahill's model gives 1.24 W/(m K) at 300 K for the conductivity that its lattice would have as a glass, which is roughly the least that it could have.", "Slack's formula gives 47 W/(m K) at 300 K, for 5 atoms in the primitive cell and a Grüneisen parameter of 1.41, which is only guessed from Poisson's ratio, 0.23. No scattering of phonons was calculated."]}, "run_times": {"this_calculation": ["BLYP relaxation in a fixed cell for the elastic constants, 2 runs (5 atoms, 256 k-points, 1 step): 2 to 6 s each on 4 vCPUs."]}}